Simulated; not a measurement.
{"formula": "La6FeRh2", "space_group": "P2_1/c", "property": "plasma frequency and Fermi velocity", "method": {"name": "r²SCAN", "program": "The DFT code and BoltzTraP2 26.3.1", "known_error": "In our tests on 28 metals, its plasma frequencies missed the measured ones by 13% in the median and were mostly too high, most of all in the magnets Fe and FeSn, at 1.7 and 2.6 times the measured."}, "notes": ["BoltzTraP2 interpolated the bands from 6088 irreducible k-points. The sums over the Fermi surface are at 300 K, without spin–orbit coupling. The plasma frequency is Drude's, unscreened. All electrons are taken to have one mean free path λ, which isn't calculated. Correlations that make electrons heavier are left out.", "The remaining notes are on the crystal's structure and ground state.", "r²SCAN puts the magnetic metals Cr, Fe and Co too low in energy beside many of their compounds, so one that has been made can seem unstable, most of all where that element is among its competing phases."], "structure": {"cell": {"a": 6.851, "b": 7.42, "c": 12.283, "beta": 121.69}, "sites": [["La", "4e", 0.0819, 0.0669, 0.2449], ["La", "4e", 0.255, 0.6942, 0.0803], ["La", "4e", 0.3744, 0.1739, 0.0632], ["Fe", "2a", 0, 0, 0], ["Rh", "4e", 0.3125, 0.1057, 0.7741]], "relaxed_in": "r²SCAN", "starting_structure": "a calculated one from the Alexandria database"}, "values": {"plasma_frequency_eV": 1.91, "rms_fermi_velocity_1e5_m_per_s": 2.27, "resistivity_times_mean_free_path_1e-16_ohm_m2": 32.6, "lowest_plasma_frequency_eV": 1.74, "highest_plasma_frequency_eV": 2.13, "resistivity_times_mean_free_path_along_best_axis_1e-16_ohm_m2": 27.4, "resistivity_times_mean_free_path_along_worst_axis_1e-16_ohm_m2": 37.5}, "ground_state": {"method": "r²SCAN", "program": "dft", "energy_above_hull_meV_per_atom": 136, "magnetic_order": "none"}, "notes_on_the_results": {"notes": ["The plasma frequency is 2.13 eV along b, 1.85 along c and 1.74 normal to the bc plane, with a root mean square of 1.91. On their own k-mesh, these sums have 0.81 states per eV and atom at the Fermi level.", "The resistivity times λ is 27.4 × 10⁻¹⁶ Ω m² along b, 34.7 at 18° from c and 37.5 at 18° from the normal to the bc plane, with a harmonic mean of 32.6."]}, "run_times": {"this_property": ["r²SCAN single point with band energies, 20 runs (18 atoms, 90 k-points): from 17 s (bands at 48 k-points) to 4.3 min (bands at 761 k-points) on 16 vCPUs, summing to 41 min.", "BoltzTraP2, band interpolation and Boltzmann transport, 5 runs (18 atoms, 11 bands): from 2 s (48 irreducible k-points) to 28 s (2,219 irreducible k-points) on 4 vCPUs, summing to 41 s.", "BoltzTraP2, band interpolation and Boltzmann transport (18 atoms, 11 bands, 6,088 irreducible k-points): 1.7 min on 32 vCPUs (AMD EPYC).", "Together these used 12 vCPU-hours."]}}